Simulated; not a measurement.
{"material": "Ti₂AlC on InAlAs₂(001)", "family": "semiconductors under one contact", "design": {"semiconductor": "InAlAs2", "face": "(001)", "contact": "Ti2AlC"}, "name": "Ti₂AlC on InAlAs₂(001)", "semiconductor": "InAlAs2", "semiconductor_face": "(001)", "contact": "Ti2AlC", "contact_structure": "MAX phase", "contact_space_group": "P6_3/mmc", "spin": "none, so any magnetic order is left out", "terminating_element": null, "segregated_element": null, "method": "Periodic cells of alternating semiconductor and contact, each with two interfaces and its own orientation of the contact, which takes the strain. The learned potential PET-MAD chose each cell's endings and arrangement. Our DFT code then relaxed all but the semiconductor's middle in r²SCAN (PAW, 480 eV). A barrier joins r²SCAN's Fermi level to the bulk's HSE06 band edges through the electrostatic potential in that middle, with spin–orbit coupling in the valence edge. It and the interface energy are means of the cell's two interfaces. The interface energy is against the bulk semiconductor and the strained contact, whose strain energy is the learned potential's, at the chemical potentials given, which are in the middle of any range that is left free, and against the pure element for any added atoms. That with no reservoir has each cell at the potentials that favour it least, of those that the two crystals allow with the difference between the two mixed elements held as given. A relaxation has settled once its forces are under 0.12 eV/Å and the next step promises under 0.03 eV, or once they are under 0.35 eV/Å and two steps have gained under 0.03 eV.", "check_against_measurements": {"summary": "The calculated electron barriers were compared with 84 published values, for cleanly laid metals and a few silicides on 16 semiconductors, and their difference between two semiconductors under one contact was 0.42 eV off (root mean square), or 0.38 eV without two partly finished cases. Diamond, SiC, GaN and ZnO were then set aside, as their barriers had been 0.6 to 1.2 eV off in separate checks of changing the contact, and on the other eleven it was 0.30 eV off, against 0.58 eV for predicting none, with barriers that were 0.16 eV too low on average, and nearly 0.4 eV on ZnS, ZnTe and CdTe. The difference between two contacts on one III–V crystal was worse than predicting none, and so was that between two nitrides or other such compounds on Si or Ge. On Ge, counting a later comparison, six of the seven contacts that were calculated under 0.35 eV measure 0.49 to 0.60. The ordered alloys, InAs, GaSb, AlSb, AlP, BP, BAs, BeTe, CdSe, the polar faces of CdS, compound contacts on any of these but Si and Ge, hole barriers, interface energies and the effect of changing the face are unchecked.", "properties": {"electron barrier": {"bar": "missed, with an error in a change of 0.42 eV, against a bar of 0.40 and 1.50 for predicting no change, once two partly finished cases are counted", "least_change_taken_as_resolved": "0.45 eV"}}, "failed": {"a barrier's change between two contacts on one III–V crystal": "an error in a change of 0.22 eV, against a bar of 0.40 and 0.17 for predicting no change", "a barrier's change between two nitrides or other such compounds on Si or Ge": "an error in a change of 0.36 eV, against a bar of 0.40 and 0.26 for predicting no change"}}, "notes": ["arsenic's chemical potential is against its layers as r²SCAN relaxed them, which lie much further apart than in grey arsenic", "every interface is clean and at 0 K; the search lets the outer 3 to 4 Å of each crystal mix, which for a reactive metal can take up most or all of the contact, as that may be only 11 Å thick", "the search is short and can miss the lowest arrangement, and the barriers have no image lowering or band bending", "the k-mesh is shifted to leave out the zone's centre, so states at a band's very edge aren't sampled; a negative barrier means that the Fermi level lies in the band, and its size is rough", "VASP supplied the band edges' small steps from the k-mesh to the true extrema, and the spin–orbit shift", "the two mixed elements' chemical potentials differ as the energies of formation of InAs and AlAs do, or as nearly as the contact allows", "InAlAs₂ is an ordered crystal, which stands for the alloy with equal parts"], "caution": "Some of these results are doubtful; see the notes after them.", "electron_barrier_eV": 0.36, "hole_barrier_eV": 1.0, "hse06_band_gap_eV": 1.36, "interface_energy_J_per_m2": 0.07, "interface_energy_with_no_reservoir_J_per_m2": 0.69, "values_are": "means over the cells", "cells_without_a_result": 0, "barrier_standard_error_eV": 0.13, "barrier_standard_error_is": "from the difference between a cell's two interfaces", "chemical_potentials_against_the_elements_eV": {"In": -0.37, "Al": -0.85, "As": -0.37, "Ti": -0.62, "C": -1.23}, "cells": [{"contact_face": "(0001)", "contact_strains_percent": [7.0, -0.1], "area_angstrom2": 103.6, "formula": "C36Al48As56In24Ti73", "electron_barrier_eV": 0.25, "hole_barrier_eV": 1.11, "interface_energy_J_per_m2": 0.06, "rough_electron_barriers_at_the_semiconductors_upper_and_lower_faces_from_the_field_in_its_middle_eV": [0.17, 0.32], "k_mesh": [4, 2, 1], "largest_force_eV_per_angstrom": 0.063, "relaxation_settled": true, "thickest_mixed_layer_angstrom": 0.6, "contact_atoms": 133, "contact_atoms_over_3.6_angstrom_from_the_semiconductors": 89, "structure_from_the_learned_potential": {"lattice_angstrom": [[4.156, 8.311, 0.0], [-8.311, 8.311, 0.0], [1.394, 4.481, 43.317]], "species": ["Ti", "Ti", "Ti", "Ti", "Ti", "Ti", "Ti", "Ti", "Ti", "Ti", "Ti", "Ti", "C", "C", "C", "C", "C", "C", "C", "C", "C", "C", "C", "C", "Ti", "Ti", "Ti", "Ti", "Ti", "Ti", "Ti", "Ti", "Ti", "Ti", "Ti", "Ti", "As", "As", "As", "As", "As", "As", "As", "As", "In", "In", "In", "In", "In", "In", "As", "As", "As", "As", "As", "As", "Al", "Al", "Al", "Al", "Al", "Al", "As", "As", "As", "As", "As", "As", "In", "In", "In", "In", "In", "In", "As", "As", "As", "As", "As", "As", "Al", "Al", "Al", "Al", "Al", "Al", "As", "As", "As", "As", "As", "As", "In", "In", "In", "In", "In", "In", "As", "As", "As", "As", "As", "As", "Al", "Al", "Al", "Al", "Al", "Al", "As", "As", "As", "As", "As", "As", "In", "In", "In", "In", "In", "In", "As", "As", "As", "As", "As", "As", "Al", "Al", "Al", "Al", "Al", "Ti", "Al", "As", "As", "As", "As", "As", "As", "Ti", "Ti", "Ti", "Ti", "Ti", "Ti", "Ti", "Ti", "Ti", "Ti", "Ti", "Ti", "C", "C", "C", "C", "C", "C", "C", "C", "C", "C", "C", "C", "Ti", "Ti", "Ti", "Ti", "Ti", "Ti", "Ti", "Ti", "Ti", "Ti", "Ti", "Ti", "Al", "Al", "Al", "Al", "Al", "Al", "Al", "Al", "Al", "Al", "Al", "Al", "Ti", "Ti", "Ti", "Ti", "Ti", "Ti", "Ti", "Ti", "Ti", "Ti", "Ti", "Ti", "C", "C", "C", "C", "C", "C", "C", "C", "C", "C", "C", "C", "Ti", "Ti", "Ti", "Ti", "Ti", "Ti", "Ti", "Ti", "Ti", "Ti", "Ti", "Ti", "Al", "Al", "Al", "Al", "Al", "Al", "Al", "Al", "Al", "Al", "Al", "Al"], "cartesian_positions_angstrom": [[-1.507, 11.112, -16.178], [-2.52, 2.78, -16.184], [-4.284, 5.64, -16.164], [0.235, 8.349, -16.147], [-1.151, 5.585, -16.16], [-2.903, 8.376, -16.114], [-3.235, 13.926, -16.072], [-4.62, 11.11, -16.088], [1.973, 5.575, -16.08], [3.357, 8.341, -16.074], [0.592, 2.78, -16.095], [-6.01, 8.371, -16.044], [0.019, 12.046, -15.166], [-3.088, 12.041, -15.037], [-1.034, 3.71, -15.069], [-6.223, 12.038, -14.994], [-1.378, 9.304, -15.005], [0.337, 6.48, -14.997], [-2.773, 6.525, -15.011], [1.728, 9.286, -14.991], [-5.878, 6.534, -14.919], [-4.853, 14.807, -14.904], [-4.486, 9.308, -14.907], [-7.626, 9.297, -14.893], [-1.528, 12.94, -13.959], [-2.673, 4.641, -14.014], [-1.243, 7.474, -13.934], [0.13, 10.243, -13.907], [1.782, 7.482, -13.867], [-4.69, 12.92, -13.835], [-2.94, 10.239, -13.856], [0.414, 4.621, -13.879], [-0.963, 1.9, -13.851], [-4.347, 7.492, -13.826], [-6.107, 10.23, -13.794], [-3.376, 15.819, -13.78], [0.086, 12.297, -11.951], [0.168, 8.44, -11.936], [1.979, 4.172, -11.859], [-1.356, 4.224, -11.839], [3.218, 8.281, -11.858], [-5.841, 8.29, -11.844], [-2.511, 8.293, -11.821], [-2.886, 12.5, -11.852], [-1.983, 2.011, -10.35], [2.096, 6.325, -10.272], [-2.16, 10.468, -10.206], [-6.216, 10.394, -10.184], [-2.086, 6.203, -10.139], [-2.157, 14.528, -10.207], [0.038, 10.391, -8.716], [-4.209, 6.186, -8.614], [0.044, 6.284, -8.614], [0.008, 2.082, -8.6], [-4.178, 10.393, -8.55], [-4.194, 14.562, -8.568], [0.012, 12.424, -7.272], [-4.166, 8.288, -7.248], [-4.155, 12.48, -7.222], [-0.0, 0.022, -7.235], [0.023, 4.172, -7.268], [0.004, 8.356, -7.274], [-2.059, 12.458, -5.914], [-6.234, 8.305, -5.902], [-6.234, 12.472, -5.9], [2.069, 8.324, -5.91], [-2.065, 4.156, -5.929], [-2.074, 8.311, -5.926], [-2.078, 10.389, -4.298], [-6.233, 6.233, -4.298], [-6.233, 10.389, -4.298], [2.078, 6.233, -4.298], [2.078, 10.389, -4.298], [-2.078, 6.233, -4.298], [0.0, 10.389, -2.695], [-4.156, 6.233, -2.695], [-4.156, 10.389, -2.695], [-4.156, 14.545, -2.695], [0.0, 2.078, -2.695], [0.0, 6.233, -2.695], [0.0, 12.467, -1.348], [-4.156, 8.311, -1.348], [-4.156, 12.467, -1.348], [0.0, 0.0, -1.348], [0.0, 4.156, -1.348], [0.0, 8.311, -1.348], [-2.078, 12.467, 0.0], [-6.233, 8.311, 0.0], [-6.233, 12.467, 0.0], [2.078, 8.311, 0.0], [-2.078, 4.156, 0.0], [-2.078, 8.311, 0.0], [-2.078, 10.389, 1.603], [-6.233, 6.233, 1.603], [-6.233, 10.389, 1.603], [2.078, 6.233, 1.603], [2.078, 10.389, 1.603], [-2.078, 6.233, 1.603], [0.0, 10.389, 3.206], [-4.156, 6.233, 3.206], [-4.156, 10.389, 3.206], [-4.156, 14.545, 3.206], [0.0, 2.078, 3.206], [0.0, 6.233, 3.206], [0.0, 12.467, 4.554], [-4.156, 8.311, 4.554], [-4.156, 12.467, 4.554], [0.0, 0.0, 4.554], [0.0, 4.156, 4.554], [0.0, 8.311, 4.554], [-2.076, 12.439, 5.916], [-6.229, 8.202, 5.87], [-6.225, 12.484, 5.895], [2.079, 8.402, 5.919], [-2.098, 4.14, 5.945], [-2.08, 8.324, 5.974], [-6.246, 10.315, 7.326], [2.073, 6.297, 7.423], [-6.158, 6.173, 7.537], [-2.103, 6.21, 7.545], [-1.997, 10.424, 7.574], [1.964, 10.429, 7.618], [-4.222, 10.309, 8.937], [0.055, 2.01, 8.956], [0.049, 6.274, 9.085], [-4.13, 14.574, 9.194], [-0.04, 10.53, 9.341], [-4.189, 6.004, 9.379], [0.273, 4.094, 10.19], [-4.411, 12.347, 10.257], [-4.126, 8.297, 10.331], [-0.075, 8.346, 10.449], [-0.092, 0.112, 10.497], [-2.088, 14.316, 11.082], [0.142, 12.273, 11.339], [-6.189, 8.475, 11.716], [-2.605, 11.899, 11.757], [1.972, 8.725, 11.77], [-2.185, 8.333, 11.795], [-6.232, 12.192, 11.801], [-1.388, 4.042, 11.831], [-4.536, 12.838, 13.684], [-4.272, 7.321, 13.692], [-2.835, 10.112, 13.696], [-6.018, 10.12, 13.708], [-0.888, 1.794, 13.716], [-1.422, 12.881, 13.735], [0.263, 10.043, 13.743], [0.537, 4.51, 13.755], [-3.166, 15.592, 13.762], [1.965, 7.27, 13.818], [-1.182, 7.252, 13.822], [-2.582, 4.508, 13.844], [-4.475, 11.015, 14.794], [0.683, 2.686, 14.814], [3.477, 8.219, 14.83], [-1.351, 10.987, 14.834], [0.35, 8.203, 14.853], [2.1, 5.421, 14.864], [-3.073, 13.775, 14.864], [-2.433, 2.659, 14.87], [-5.86, 8.238, 14.868], [-2.76, 8.222, 14.892], [-4.148, 5.504, 14.903], [-1.052, 5.438, 14.934], [-4.36, 9.176, 15.944], [-7.492, 9.161, 15.948], [-6.091, 11.918, 15.962], [-2.969, 11.928, 15.965], [-4.701, 14.673, 15.977], [-1.251, 9.156, 15.985], [-5.747, 6.399, 15.999], [1.863, 9.137, 15.998], [-0.916, 3.585, 16.014], [0.119, 11.904, 16.014], [0.479, 6.357, 16.017], [-2.657, 6.394, 16.03], [-2.856, 10.098, 18.222], [-1.113, 7.336, 18.241], [0.631, 4.52, 18.23], [-5.966, 10.084, 18.216], [-4.248, 7.354, 18.235], [-2.509, 4.536, 18.244], [-0.758, 1.75, 18.225], [-3.208, 15.643, 18.225], [-1.47, 12.852, 18.23], [0.264, 10.078, 18.231], [2.014, 7.309, 18.231], [-4.574, 12.841, 18.215], [-2.987, 11.918, 20.467], [-1.258, 9.149, 20.473], [0.476, 6.375, 20.463], [-6.102, 11.914, 20.462], [-4.373, 9.152, 20.475], [-2.643, 6.381, 20.467], [-0.91, 3.602, 20.461], [-7.488, 9.146, 20.469], [-5.759, 6.382, 20.465], [0.127, 11.917, 20.467], [1.86, 9.143, 20.466], [-4.718, 14.688, 20.462], [-4.492, 10.996, 21.592], [-2.76, 8.224, 21.602], [-1.028, 5.449, 21.589], [0.703, 2.68, 21.589], [-5.877, 8.224, 21.596], [-4.146, 5.455, 21.591], [-2.412, 2.678, 21.591], [3.475, 8.22, 21.593], [-3.107, 13.766, 21.587], [-1.376, 10.994, 21.596], [0.359, 8.219, 21.596], [2.089, 5.45, 21.586], [-2.881, 10.075, 22.725], [-1.141, 7.29, 22.723], [0.588, 4.519, 22.71], [-5.999, 10.073, 22.716], [-4.265, 7.298, 22.726], [-2.529, 4.519, 22.714], [-0.798, 1.752, 22.716], [-3.226, 15.608, 22.718], [-1.496, 12.84, 22.715], [0.242, 10.065, 22.721], [1.975, 7.289, 22.717], [-4.612, 12.84, 22.71], [-3.05, 11.96, 24.967], [-1.287, 9.144, 24.937], [0.494, 6.308, 24.96], [-6.124, 11.92, 24.988], [-4.445, 9.185, 24.951], [-2.661, 6.318, 24.936], [-0.91, 3.579, 24.97], [-7.513, 9.151, 24.975], [-5.819, 6.354, 24.954], [0.088, 11.917, 24.952], [1.862, 9.116, 24.961], [-4.738, 14.65, 24.976]]}, "structure_relaxed_in_r2scan": {"lattice_angstrom": [[4.156, 8.311, 0.0], [-8.311, 8.311, 0.0], [1.406, 4.483, 43.292]], "species": ["Ti", "Ti", "Ti", "Ti", "Ti", "Ti", "Ti", "Ti", "Ti", "Ti", "Ti", "Ti", "C", "C", "C", "C", "C", "C", "C", "C", "C", "C", "C", "C", "Ti", "Ti", "Ti", "Ti", "Ti", "Ti", "Ti", "Ti", "Ti", "Ti", "Ti", "Ti", "As", "As", "As", "As", "As", "As", "As", "As", "In", "In", "In", "In", "In", "In", "As", "As", "As", "As", "As", "As", "Al", "Al", "Al", "Al", "Al", "Al", "As", "As", "As", "As", "As", "As", "In", "In", "In", "In", "In", "In", "As", "As", "As", "As", "As", "As", "Al", "Al", "Al", "Al", "Al", "Al", "As", "As", "As", "As", "As", "As", "In", "In", "In", "In", "In", "In", "As", "As", "As", "As", "As", "As", "Al", "Al", "Al", "Al", "Al", "Al", "As", "As", "As", "As", "As", "As", "In", "In", "In", "In", "In", "In", "As", "As", "As", "As", "As", "As", "Al", "Al", "Al", "Al", "Al", "Ti", "Al", "As", "As", "As", "As", "As", "As", "Ti", "Ti", "Ti", "Ti", "Ti", "Ti", "Ti", "Ti", "Ti", "Ti", "Ti", "Ti", "C", "C", "C", "C", "C", "C", "C", "C", "C", "C", "C", "C", "Ti", "Ti", "Ti", "Ti", "Ti", "Ti", "Ti", "Ti", "Ti", "Ti", "Ti", "Ti", "Al", "Al", "Al", "Al", "Al", "Al", "Al", "Al", "Al", "Al", "Al", "Al", "Ti", "Ti", "Ti", "Ti", "Ti", "Ti", "Ti", "Ti", "Ti", "Ti", "Ti", "Ti", "C", "C", "C", "C", "C", "C", "C", "C", "C", "C", "C", "C", "Ti", "Ti", "Ti", "Ti", "Ti", "Ti", "Ti", "Ti", "Ti", "Ti", "Ti", "Ti", "Al", "Al", "Al", "Al", "Al", "Al", "Al", "Al", "Al", "Al", "Al", "Al"], "cartesian_positions_angstrom": [[-1.512, 11.108, -16.146], [-2.526, 2.776, -16.15], [-4.282, 5.641, -16.139], [0.234, 8.344, -16.12], [-1.148, 5.581, -16.128], [-2.904, 8.381, -16.08], [-3.236, 13.924, -16.043], [-4.621, 11.113, -16.055], [1.974, 5.574, -16.054], [3.364, 8.336, -16.048], [0.578, 2.788, -16.058], [-6.009, 8.373, -16.015], [0.01, 12.058, -15.143], [-3.094, 12.05, -14.999], [-1.05, 3.719, -15.023], [-6.235, 12.046, -14.964], [-1.383, 9.292, -14.968], [0.342, 6.483, -14.958], [-2.77, 6.522, -14.968], [1.733, 9.27, -14.96], [-5.876, 6.53, -14.886], [-4.849, 14.806, -14.866], [-4.493, 9.308, -14.867], [-7.628, 9.294, -14.855], [-1.527, 12.935, -13.943], [-2.69, 4.633, -13.988], [-1.239, 7.455, -13.904], [0.128, 10.225, -13.895], [1.802, 7.467, -13.849], [-4.707, 12.928, -13.814], [-2.94, 10.259, -13.823], [0.393, 4.636, -13.853], [-0.981, 1.894, -13.814], [-4.343, 7.486, -13.803], [-6.123, 10.25, -13.772], [-3.348, 15.797, -13.761], [0.039, 12.163, -11.958], [0.2, 8.416, -11.907], [1.93, 4.112, -11.853], [-1.398, 4.27, -11.798], [3.281, 8.306, -11.84], [-5.815, 8.299, -11.825], [-2.521, 8.286, -11.806], [-2.966, 12.542, -11.835], [-1.994, 2.024, -10.353], [2.085, 6.337, -10.338], [-2.124, 10.488, -10.266], [-6.204, 10.374, -10.172], [-2.068, 6.24, -10.115], [-2.176, 14.537, -10.22], [0.033, 10.384, -8.696], [-4.216, 6.175, -8.625], [0.065, 6.289, -8.602], [0.004, 2.078, -8.592], [-4.139, 10.39, -8.561], [-4.219, 14.562, -8.573], [0.008, 12.418, -7.268], [-4.166, 8.282, -7.262], [-4.152, 12.476, -7.235], [-0.006, 0.014, -7.236], [0.025, 4.171, -7.269], [0.008, 8.358, -7.259], [-2.064, 12.462, -5.901], [-6.234, 8.305, -5.897], [-6.229, 12.471, -5.892], [2.073, 8.323, -5.89], [-2.064, 4.158, -5.918], [-2.08, 8.307, -5.914], [-2.078, 10.389, -4.298], [-6.233, 6.233, -4.298], [-6.233, 10.389, -4.298], [2.078, 6.233, -4.298], [2.078, 10.389, -4.298], [-2.078, 6.233, -4.298], [0.0, 10.389, -2.695], [-4.156, 6.233, -2.695], [-4.156, 10.389, -2.695], [-4.156, 14.545, -2.695], [0.0, 2.078, -2.695], [0.0, 6.233, -2.695], [0.0, 12.467, -1.348], [-4.156, 8.311, -1.348], [-4.156, 12.467, -1.348], [0.0, 0.0, -1.348], [0.0, 4.156, -1.348], [0.0, 8.311, -1.348], [-2.078, 12.467, 0.0], [-6.233, 8.311, 0.0], [-6.233, 12.467, 0.0], [2.078, 8.311, 0.0], [-2.078, 4.156, 0.0], [-2.078, 8.311, 0.0], [-2.078, 10.389, 1.603], [-6.233, 6.233, 1.603], [-6.233, 10.389, 1.603], [2.078, 6.233, 1.603], [2.078, 10.389, 1.603], [-2.078, 6.233, 1.603], [0.0, 10.389, 3.206], [-4.156, 6.233, 3.206], [-4.156, 10.389, 3.206], [-4.156, 14.545, 3.206], [0.0, 2.078, 3.206], [0.0, 6.233, 3.206], [0.0, 12.467, 4.554], [-4.156, 8.311, 4.554], [-4.156, 12.467, 4.554], [0.0, 0.0, 4.554], [0.0, 4.156, 4.554], [0.0, 8.311, 4.554], [-2.079, 12.449, 5.893], [-6.228, 8.211, 5.856], [-6.23, 12.475, 5.888], [2.078, 8.395, 5.91], [-2.092, 4.135, 5.938], [-2.078, 8.313, 5.956], [-6.264, 10.309, 7.353], [2.063, 6.287, 7.43], [-6.169, 6.177, 7.533], [-2.109, 6.204, 7.558], [-1.99, 10.426, 7.554], [1.988, 10.418, 7.637], [-4.21, 10.319, 8.924], [0.058, 1.952, 9.01], [0.048, 6.261, 9.087], [-4.146, 14.571, 9.149], [-0.043, 10.544, 9.325], [-4.207, 6.018, 9.33], [0.291, 4.075, 10.203], [-4.371, 12.366, 10.265], [-4.139, 8.29, 10.319], [-0.082, 8.349, 10.45], [-0.099, 0.016, 10.613], [-2.164, 14.343, 11.189], [0.139, 12.349, 11.341], [-6.147, 8.512, 11.74], [-2.573, 11.881, 11.76], [1.931, 8.781, 11.763], [-2.193, 8.326, 11.775], [-6.199, 12.196, 11.79], [-1.39, 4.043, 11.824], [-4.523, 12.86, 13.657], [-4.284, 7.327, 13.668], [-2.826, 10.102, 13.697], [-6.009, 10.139, 13.699], [-0.893, 1.803, 13.705], [-1.422, 12.895, 13.728], [0.261, 10.053, 13.719], [0.528, 4.509, 13.73], [-3.153, 15.588, 13.737], [2.005, 7.264, 13.767], [-1.178, 7.26, 13.798], [-2.603, 4.512, 13.827], [-4.469, 11.033, 14.77], [0.686, 2.699, 14.789], [3.481, 8.227, 14.797], [-1.359, 10.996, 14.823], [0.366, 8.211, 14.81], [2.107, 5.418, 14.825], [-3.067, 13.786, 14.86], [-2.434, 2.667, 14.856], [-5.86, 8.245, 14.853], [-2.755, 8.228, 14.865], [-4.15, 5.516, 14.894], [-1.056, 5.444, 14.907], [-4.356, 9.183, 15.924], [-7.493, 9.171, 15.927], [-6.092, 11.934, 15.936], [-2.966, 11.943, 15.95], [-4.705, 14.682, 15.95], [-1.247, 9.161, 15.962], [-5.744, 6.412, 15.995], [1.866, 9.134, 15.967], [-0.92, 3.595, 15.994], [0.112, 11.908, 16.001], [0.494, 6.36, 15.969], [-2.653, 6.403, 16.006], [-2.81, 10.117, 18.205], [-1.062, 7.335, 18.221], [0.667, 4.539, 18.212], [-5.937, 10.102, 18.199], [-4.218, 7.375, 18.224], [-2.466, 4.558, 18.228], [-0.726, 1.759, 18.21], [-3.178, 15.664, 18.211], [-1.442, 12.886, 18.221], [0.317, 10.083, 18.214], [2.041, 7.321, 18.209], [-4.551, 12.865, 18.202], [-2.983, 11.925, 20.466], [-1.249, 9.15, 20.47], [0.484, 6.379, 20.467], [-6.094, 11.922, 20.464], [-4.365, 9.159, 20.472], [-2.635, 6.383, 20.467], [-0.9, 3.608, 20.462], [-7.481, 9.152, 20.469], [-5.751, 6.388, 20.465], [0.135, 11.923, 20.464], [1.869, 9.146, 20.467], [-4.712, 14.694, 20.466], [-4.483, 11.0, 21.591], [-2.751, 8.227, 21.595], [-1.019, 5.451, 21.586], [0.712, 2.684, 21.587], [-5.868, 8.228, 21.591], [-4.137, 5.457, 21.588], [-2.403, 2.681, 21.584], [3.484, 8.223, 21.592], [-3.098, 13.77, 21.585], [-1.367, 10.996, 21.587], [0.366, 8.222, 21.593], [2.098, 5.453, 21.587], [-2.87, 10.076, 22.715], [-1.135, 7.293, 22.714], [0.597, 4.522, 22.707], [-5.988, 10.074, 22.709], [-4.255, 7.303, 22.715], [-2.521, 4.522, 22.707], [-0.79, 1.756, 22.708], [-3.215, 15.612, 22.712], [-1.486, 12.843, 22.705], [0.25, 10.068, 22.708], [1.982, 7.293, 22.711], [-4.602, 12.844, 22.708], [-3.06, 11.946, 24.968], [-1.302, 9.141, 24.938], [0.464, 6.301, 24.963], [-6.134, 11.898, 24.989], [-4.463, 9.173, 24.953], [-2.687, 6.31, 24.937], [-0.931, 3.561, 24.972], [-7.526, 9.137, 24.979], [-5.835, 6.342, 24.955], [0.059, 11.899, 24.956], [1.833, 9.112, 24.965], [-4.764, 14.647, 24.983]]}}, {"contact_face": "(0001)", "contact_strains_percent": [5.2, -6.3], "area_angstrom2": 103.6, "formula": "C39Al50As57In25Ti78", "electron_barrier_eV": 0.48, "hole_barrier_eV": 0.88, "interface_energy_J_per_m2": 0.07, "rough_electron_barriers_at_the_semiconductors_upper_and_lower_faces_from_the_field_in_its_middle_eV": [0.23, 0.72], "k_mesh": [4, 2, 1], "largest_force_eV_per_angstrom": 0.073, "relaxation_settled": true, "thickest_mixed_layer_angstrom": 0.0, "contact_atoms": 143, "contact_atoms_over_3.6_angstrom_from_the_semiconductors": 98, "structure_from_the_learned_potential": {"lattice_angstrom": [[-8.311, 0.0, 0.0], [-4.156, -12.467, 0.0], [-2.383, 3.022, 43.884]], "species": ["Ti", "Ti", "Ti", "Ti", "Ti", "Ti", "Ti", "Ti", "Ti", "Ti", "Ti", "Ti", "Ti", "C", "C", "C", "C", "C", "C", "C", "C", "C", "C", "C", "C", "C", "Ti", "Ti", "Ti", "Ti", "Ti", "Ti", "Ti", "Ti", "Ti", "Ti", "Ti", "Ti", "Ti", "As", "As", "As", "As", "As", "As", "As", "As", "In", "In", "In", "In", "In", "In", "As", "As", "As", "As", "As", "As", "Al", "Al", "Al", "Al", "Al", "Al", "As", "As", "As", "As", "As", "As", "In", "In", "In", "In", "In", "In", "As", "As", "As", "As", "As", "As", "Al", "Al", "Al", "Al", "Al", "Al", "As", "As", "As", "As", "As", "As", "In", "In", "In", "In", "In", "In", "As", "As", "As", "As", "As", "As", "Al", "Al", "Al", "Al", "Al", "Al", "As", "As", "As", "As", "As", "As", "In", "In", "In", "In", "In", "In", "As", "As", "As", "As", "As", "As", "Al", "Al", "Al", "Al", "Al", "In", "Al", "As", "As", "As", "As", "As", "As", "As", "Ti", "Ti", "Ti", "Ti", "Ti", "Ti", "Ti", "Ti", "Ti", "Ti", "Ti", "Ti", "Ti", "C", "C", "C", "C", "C", "C", "C", "C", "C", "C", "C", "C", "C", "Ti", "Ti", "Ti", "Ti", "Ti", "Ti", "Ti", "Ti", "Ti", "Ti", "Ti", "Ti", "Ti", "Al", "Al", "Al", "Al", "Al", "Al", "Al", "Al", "Al", "Al", "Al", "Al", "Al", "Ti", "Ti", "Ti", "Ti", "Ti", "Ti", "Ti", "Ti", "Ti", "Ti", "Ti", "Ti", "Ti", "C", "C", "C", "C", "C", "C", "C", "C", "C", "C", "C", "C", "C", "Ti", "Ti", "Ti", "Ti", "Ti", "Ti", "Ti", "Ti", "Ti", "Ti", "Ti", "Ti", "Ti", "Al", "Al", "Al", "Al", "Al", "Al", "Al", "Al", "Al", "Al", "Al", "Al", "Al"], "cartesian_positions_angstrom": [[-4.126, -11.905, -16.179], [-6.676, -9.978, -16.166], [-2.846, -0.41, -16.162], [-5.72, -1.373, -16.152], [-9.562, -10.934, -16.155], [-9.254, -8.067, -16.146], [-3.782, -9.017, -16.14], [-8.595, -2.319, -16.132], [-6.365, -7.094, -16.121], [-8.912, -5.19, -16.118], [-3.498, -6.137, -16.114], [-6.046, -4.247, -16.107], [-3.178, -3.267, -16.105], [-10.652, -12.227, -15.038], [-7.755, -11.27, -15.03], [-1.056, -0.726, -15.021], [-4.855, -10.33, -15.014], [-1.376, -3.59, -15.006], [-7.463, -8.4, -15.008], [-9.988, -6.483, -14.966], [-4.566, -7.434, -14.962], [-6.793, -2.658, -14.957], [-3.905, -1.689, -14.958], [-10.311, -9.374, -14.954], [-4.275, -4.552, -14.919], [-7.124, -5.526, -14.917], [-4.671, -0.091, -13.898], [-7.553, -1.035, -13.883], [-5.61, -8.759, -13.876], [-5.952, -11.626, -13.878], [-2.45, -4.881, -13.863], [-8.213, -6.855, -13.829], [-8.504, -9.685, -13.832], [-5.035, -2.962, -13.818], [-2.754, -7.778, -13.801], [-7.899, -3.931, -13.779], [-11.436, -10.662, -13.784], [-5.338, -5.854, -13.751], [-2.082, -1.989, -13.727], [-3.975, -9.008, -11.87], [-4.534, -12.468, -11.845], [-1.378, -3.946, -11.806], [-6.114, -4.193, -11.796], [-3.224, -0.074, -11.792], [-9.382, -8.275, -11.749], [-6.885, -8.046, -11.739], [-6.1, -0.049, -11.712], [-3.063, -6.169, -11.262], [-6.255, -10.394, -10.308], [-2.014, -2.0, -10.179], [-6.168, -2.159, -10.065], [-10.409, -10.307, -10.104], [-6.494, -6.082, -9.86], [-4.096, -6.239, -8.784], [-8.285, -10.35, -8.557], [-8.283, -2.091, -8.536], [-8.755, -6.176, -8.676], [-4.066, -2.106, -8.547], [-4.22, -10.422, -8.56], [-8.332, -8.18, -7.286], [-8.332, -4.244, -7.246], [-4.155, -8.29, -7.299], [-4.111, -4.215, -7.273], [-4.125, 0.022, -7.241], [0.023, -0.011, -7.205], [-10.404, -8.31, -5.918], [-2.078, -4.159, -5.881], [-6.236, -8.285, -5.938], [-6.213, -4.173, -5.935], [-10.356, -12.464, -5.9], [-6.218, -12.47, -5.89], [-10.389, -10.389, -4.298], [-2.078, -6.233, -4.298], [-6.233, -10.389, -4.298], [-6.233, -6.233, -4.298], [-6.233, -2.078, -4.298], [-2.078, -2.078, -4.298], [-8.311, -10.389, -2.695], [-8.311, -6.233, -2.695], [-4.156, -10.389, -2.695], [-4.156, -6.233, -2.695], [-4.156, -2.078, -2.695], [-8.311, -2.078, -2.695], [-8.311, -8.311, -1.348], [-8.311, -4.156, -1.348], [-4.156, -8.311, -1.348], [-4.156, -4.156, -1.348], [-4.156, 0.0, -1.348], [0.0, 0.0, -1.348], [-10.389, -8.311, 0.0], [-2.078, -4.156, 0.0], [-6.233, -8.311, 0.0], [-6.233, -4.156, 0.0], [-10.389, -12.467, 0.0], [-6.233, -12.467, 0.0], [-10.389, -10.389, 1.603], [-2.078, -6.233, 1.603], [-6.233, -10.389, 1.603], [-6.233, -6.233, 1.603], [-6.233, -2.078, 1.603], [-2.078, -2.078, 1.603], [-8.311, -10.389, 3.206], [-8.311, -6.233, 3.206], [-4.156, -10.389, 3.206], [-4.156, -6.233, 3.206], [-4.156, -2.078, 3.206], [-8.311, -2.078, 3.206], [-8.311, -8.311, 4.554], [-8.311, -4.156, 4.554], [-4.156, -8.311, 4.554], [-4.156, -4.156, 4.554], [-4.156, 0.0, 4.554], [0.0, 0.0, 4.554], [-10.373, -8.348, 5.889], [-2.101, -4.105, 5.897], [-6.241, -8.313, 5.909], [-6.223, -4.179, 5.9], [-10.365, -12.494, 5.941], [-6.261, -12.471, 5.955], [-10.341, -6.224, 7.39], [-6.18, -6.243, 7.51], [-10.32, -10.404, 7.526], [-6.219, -10.369, 7.527], [-6.256, -2.131, 7.521], [-2.213, -2.076, 7.584], [-4.034, -6.44, 9.027], [-8.374, -2.115, 9.048], [-8.314, -6.051, 9.037], [-4.105, -10.431, 9.066], [-8.258, -10.132, 9.198], [-4.295, -2.246, 9.283], [-0.28, -0.063, 10.313], [-4.161, -4.445, 10.37], [-8.222, -7.994, 10.446], [-8.359, -4.085, 10.484], [-3.968, -8.419, 10.502], [-8.384, -11.19, 11.601], [-4.703, -1.853, 11.739], [-6.252, -4.324, 11.805], [-6.032, -7.692, 11.819], [-2.131, -4.183, 11.902], [-2.051, -0.758, 11.924], [-10.192, -8.401, 11.936], [-6.909, -0.123, 11.996], [-5.57, -10.243, 12.063], [-2.974, -2.153, 13.885], [-8.734, -4.098, 13.918], [-3.655, -7.942, 13.933], [-8.444, -1.153, 13.939], [-6.195, -6.016, 13.948], [-9.109, -6.982, 13.953], [-3.917, -10.785, 13.988], [-6.816, -11.706, 13.99], [-3.299, -5.031, 13.984], [-5.513, -0.238, 13.998], [-5.832, -3.094, 13.993], [-9.38, -9.822, 14.051], [-6.5, -8.897, 14.089], [-1.176, -2.504, 15.056], [-4.405, -6.343, 15.071], [-9.83, -5.364, 15.078], [-4.053, -3.457, 15.095], [-5.002, -12.077, 15.119], [-6.94, -4.413, 15.112], [-7.29, -7.278, 15.129], [-6.622, -1.525, 15.128], [-3.715, -0.582, 15.13], [-10.446, -11.121, 15.16], [-10.156, -8.231, 15.163], [-4.702, -9.205, 15.168], [-7.594, -10.167, 15.203], [-7.708, -2.825, 16.251], [-8.041, -5.691, 16.257], [-1.932, -0.924, 16.26], [-2.264, -3.776, 16.253], [-2.613, -6.644, 16.262], [-5.144, -4.751, 16.26], [-4.8, -1.877, 16.289], [-11.527, -12.421, 16.297], [-11.228, -9.528, 16.306], [-5.465, -7.604, 16.304], [-8.35, -8.56, 16.321], [-5.769, -10.509, 16.325], [-8.652, -11.472, 16.329], [-6.867, -11.817, 18.578], [-4.003, -10.837, 18.583], [-9.456, -9.872, 18.586], [-6.563, -8.916, 18.584], [-3.033, -2.21, 18.56], [-8.49, -1.248, 18.564], [-5.611, -0.298, 18.581], [-3.372, -5.072, 18.558], [-8.814, -4.11, 18.556], [-5.93, -3.167, 18.56], [-3.692, -7.943, 18.574], [-9.148, -6.973, 18.57], [-6.262, -6.03, 18.563], [-8.662, -11.457, 20.861], [-5.786, -10.498, 20.863], [-11.222, -9.535, 20.865], [-8.346, -8.574, 20.861], [-4.826, -1.867, 20.86], [-1.949, -0.91, 20.865], [-11.541, -12.416, 20.863], [-5.148, -4.74, 20.859], [-2.271, -3.782, 20.861], [-7.705, -2.823, 20.86], [-5.468, -7.616, 20.861], [-2.593, -6.656, 20.863], [-8.027, -5.696, 20.86], [-3.747, -0.577, 22.014], [-5.025, -12.086, 22.016], [-10.46, -11.126, 22.014], [-7.583, -10.165, 22.013], [-4.067, -3.452, 22.014], [-1.189, -2.494, 22.016], [-6.624, -1.536, 22.014], [-4.388, -6.326, 22.013], [-9.822, -5.367, 22.015], [-6.945, -4.408, 22.012], [-4.707, -9.206, 22.014], [-10.141, -8.245, 22.014], [-7.264, -7.285, 22.012], [-6.824, -11.752, 23.171], [-3.947, -10.794, 23.172], [-9.382, -9.833, 23.17], [-6.505, -8.872, 23.17], [-2.989, -2.161, 23.175], [-8.422, -1.204, 23.174], [-5.545, -0.245, 23.171], [-3.31, -5.035, 23.173], [-8.742, -4.077, 23.173], [-5.866, -3.118, 23.172], [-3.629, -7.913, 23.169], [-9.062, -6.952, 23.171], [-6.186, -5.993, 23.169], [-8.599, -11.422, 25.463], [-5.718, -10.462, 25.452], [-11.16, -9.498, 25.453], [-8.286, -8.535, 25.448], [-4.77, -1.821, 25.471], [-1.878, -0.868, 25.471], [-11.47, -12.383, 25.471], [-5.09, -4.684, 25.465], [-2.203, -3.734, 25.469], [-7.638, -2.778, 25.475], [-5.4, -7.563, 25.453], [-2.526, -6.614, 25.453], [-7.951, -5.648, 25.461]]}, "structure_relaxed_in_r2scan": {"lattice_angstrom": [[-8.311, 0.0, 0.0], [-4.156, -12.467, 0.0], [-2.363, 3.064, 43.788]], "species": ["Ti", "Ti", "Ti", "Ti", "Ti", "Ti", "Ti", "Ti", "Ti", "Ti", "Ti", "Ti", "Ti", "C", "C", "C", "C", "C", "C", "C", "C", "C", "C", "C", "C", "C", "Ti", "Ti", "Ti", "Ti", "Ti", "Ti", "Ti", "Ti", "Ti", "Ti", "Ti", "Ti", "Ti", "As", "As", "As", "As", "As", "As", "As", "As", "In", "In", "In", "In", "In", "In", "As", "As", "As", "As", "As", "As", "Al", "Al", "Al", "Al", "Al", "Al", "As", "As", "As", "As", "As", "As", "In", "In", "In", "In", "In", "In", "As", "As", "As", "As", "As", "As", "Al", "Al", "Al", "Al", "Al", "Al", "As", "As", "As", "As", "As", "As", "In", "In", "In", "In", "In", "In", "As", "As", "As", "As", "As", "As", "Al", "Al", "Al", "Al", "Al", "Al", "As", "As", "As", "As", "As", "As", "In", "In", "In", "In", "In", "In", "As", "As", "As", "As", "As", "As", "Al", "Al", "Al", "Al", "Al", "In", "Al", "As", "As", "As", "As", "As", "As", "As", "Ti", "Ti", "Ti", "Ti", "Ti", "Ti", "Ti", "Ti", "Ti", "Ti", "Ti", "Ti", "Ti", "C", "C", "C", "C", "C", "C", "C", "C", "C", "C", "C", "C", "C", "Ti", "Ti", "Ti", "Ti", "Ti", "Ti", "Ti", "Ti", "Ti", "Ti", "Ti", "Ti", "Ti", "Al", "Al", "Al", "Al", "Al", "Al", "Al", "Al", "Al", "Al", "Al", "Al", "Al", "Ti", "Ti", "Ti", "Ti", "Ti", "Ti", "Ti", "Ti", "Ti", "Ti", "Ti", "Ti", "Ti", "C", "C", "C", "C", "C", "C", "C", "C", "C", "C", "C", "C", "C", "Ti", "Ti", "Ti", "Ti", "Ti", "Ti", "Ti", "Ti", "Ti", "Ti", "Ti", "Ti", "Ti", "Al", "Al", "Al", "Al", "Al", "Al", "Al", "Al", "Al", "Al", "Al", "Al", "Al"], "cartesian_positions_angstrom": [[-4.142, -11.915, -16.094], [-6.676, -9.996, -16.073], [-2.839, -0.416, -16.102], [-5.74, -1.392, -16.112], [-9.566, -10.949, -16.084], [-9.274, -8.095, -16.099], [-3.815, -9.041, -16.055], [-8.594, -2.339, -16.091], [-6.367, -7.128, -16.055], [-8.93, -5.202, -16.095], [-3.528, -6.169, -16.072], [-6.056, -4.266, -16.063], [-3.182, -3.294, -16.075], [-10.659, -12.258, -14.98], [-7.758, -11.291, -14.933], [-1.065, -0.745, -14.955], [-4.868, -10.35, -14.892], [-1.386, -3.617, -14.975], [-7.468, -8.42, -14.923], [-10.02, -6.492, -14.948], [-4.59, -7.459, -14.866], [-6.787, -2.678, -14.904], [-3.913, -1.711, -14.949], [-10.319, -9.39, -14.888], [-4.282, -4.575, -14.873], [-7.136, -5.539, -14.882], [-4.671, -0.142, -13.858], [-7.558, -1.065, -13.818], [-5.609, -8.79, -13.708], [-5.984, -11.641, -13.75], [-2.467, -4.908, -13.829], [-8.252, -6.84, -13.81], [-8.506, -9.688, -13.761], [-5.01, -2.982, -13.76], [-2.756, -7.788, -13.77], [-7.899, -3.955, -13.751], [-11.412, -10.688, -13.716], [-5.366, -5.868, -13.699], [-2.084, -2.024, -13.724], [-3.826, -9.018, -11.804], [-4.603, -12.636, -11.785], [-1.398, -3.942, -11.808], [-6.168, -4.121, -11.755], [-3.256, -0.446, -11.827], [-9.343, -8.205, -11.731], [-6.816, -7.537, -11.825], [-6.109, -0.033, -11.754], [-3.129, -6.162, -11.259], [-6.33, -10.326, -10.87], [-1.93, -2.076, -10.054], [-6.125, -2.095, -10.057], [-10.486, -10.377, -10.022], [-6.491, -5.965, -9.72], [-4.071, -6.229, -8.736], [-8.177, -10.335, -8.752], [-8.198, -2.084, -8.45], [-8.791, -6.154, -8.636], [-4.044, -2.096, -8.5], [-4.417, -10.434, -8.663], [-8.333, -8.217, -7.332], [-8.311, -4.25, -7.197], [-4.186, -8.356, -7.324], [-4.1, -4.206, -7.238], [-4.088, 0.086, -7.286], [0.015, 0.061, -7.212], [-10.415, -8.326, -5.933], [-2.067, -4.148, -5.851], [-6.255, -8.293, -5.931], [-6.196, -4.173, -5.897], [-10.336, -12.444, -5.915], [-6.216, -12.467, -5.873], [-10.389, -10.389, -4.298], [-2.078, -6.233, -4.298], [-6.233, -10.389, -4.298], [-6.233, -6.233, -4.298], [-6.233, -2.078, -4.298], [-2.078, -2.078, -4.298], [-8.311, -10.389, -2.695], [-8.311, -6.233, -2.695], [-4.156, -10.389, -2.695], [-4.156, -6.233, -2.695], [-4.156, -2.078, -2.695], [-8.311, -2.078, -2.695], [-8.311, -8.311, -1.348], [-8.311, -4.156, -1.348], [-4.156, -8.311, -1.348], [-4.156, -4.156, -1.348], [-4.156, 0.0, -1.348], [0.0, 0.0, -1.348], [-10.389, -8.311, 0.0], [-2.078, -4.156, 0.0], [-6.233, -8.311, 0.0], [-6.233, -4.156, 0.0], [-10.389, -12.467, 0.0], [-6.233, -12.467, 0.0], [-10.389, -10.389, 1.603], [-2.078, -6.233, 1.603], [-6.233, -10.389, 1.603], [-6.233, -6.233, 1.603], [-6.233, -2.078, 1.603], [-2.078, -2.078, 1.603], [-8.311, -10.389, 3.206], [-8.311, -6.233, 3.206], [-4.156, -10.389, 3.206], [-4.156, -6.233, 3.206], [-4.156, -2.078, 3.206], [-8.311, -2.078, 3.206], [-8.311, -8.311, 4.554], [-8.311, -4.156, 4.554], [-4.156, -8.311, 4.554], [-4.156, -4.156, 4.554], [-4.156, 0.0, 4.554], [0.0, 0.0, 4.554], [-10.376, -8.355, 5.895], [-2.106, -4.122, 5.906], [-6.242, -8.316, 5.9], [-6.223, -4.189, 5.901], [-10.361, -12.499, 5.942], [-6.261, -12.478, 5.948], [-10.396, -6.242, 7.422], [-6.194, -6.257, 7.518], [-10.334, -10.413, 7.542], [-6.219, -10.37, 7.521], [-6.246, -2.143, 7.523], [-2.211, -2.086, 7.58], [-4.087, -6.505, 9.079], [-8.371, -2.121, 9.031], [-8.34, -6.063, 9.02], [-4.127, -10.457, 9.065], [-8.257, -10.132, 9.194], [-4.282, -2.29, 9.281], [-0.274, -0.096, 10.334], [-4.18, -4.492, 10.416], [-8.283, -7.996, 10.462], [-8.381, -4.097, 10.466], [-4.1, -8.5, 10.597], [-8.375, -11.121, 11.629], [-4.72, -1.781, 11.713], [-6.296, -4.23, 11.809], [-6.184, -7.546, 11.85], [-2.099, -4.308, 11.892], [-2.039, -0.803, 11.914], [-10.246, -8.439, 11.945], [-6.88, -0.025, 11.992], [-5.511, -10.176, 12.098], [-2.953, -2.129, 13.9], [-8.709, -4.067, 13.93], [-3.638, -7.924, 13.95], [-8.418, -1.134, 13.934], [-6.189, -5.967, 13.954], [-9.113, -6.95, 13.925], [-3.893, -10.767, 13.995], [-6.799, -11.685, 13.983], [-3.298, -5.002, 13.988], [-5.504, -0.208, 14.013], [-5.808, -3.07, 14.002], [-9.346, -9.799, 14.056], [-6.52, -8.866, 14.08], [-1.157, -2.479, 15.049], [-4.403, -6.319, 15.054], [-9.814, -5.335, 15.078], [-4.035, -3.434, 15.102], [-4.983, -12.054, 15.115], [-6.926, -4.374, 15.119], [-7.28, -7.246, 15.116], [-6.595, -1.496, 15.126], [-3.698, -0.558, 15.122], [-10.413, -11.096, 15.163], [-10.139, -8.206, 15.153], [-4.698, -9.178, 15.162], [-7.573, -10.144, 15.202], [-7.68, -2.792, 16.254], [-8.031, -5.668, 16.246], [-1.917, -0.896, 16.252], [-2.239, -3.75, 16.255], [-2.593, -6.626, 16.255], [-5.137, -4.726, 16.272], [-4.784, -1.847, 16.287], [-11.508, -12.398, 16.302], [-11.212, -9.507, 16.3], [-5.457, -7.577, 16.292], [-8.347, -8.527, 16.321], [-5.749, -10.487, 16.322], [-8.617, -11.45, 16.334], [-6.892, -11.839, 18.568], [-4.035, -10.853, 18.573], [-9.495, -9.892, 18.572], [-6.612, -8.944, 18.567], [-3.074, -2.226, 18.55], [-8.527, -1.269, 18.554], [-5.64, -0.323, 18.569], [-3.419, -5.096, 18.543], [-8.836, -4.132, 18.545], [-5.967, -3.186, 18.549], [-3.727, -7.967, 18.555], [-9.198, -6.993, 18.554], [-6.312, -6.051, 18.548], [-8.648, -11.44, 20.837], [-5.77, -10.482, 20.84], [-11.209, -9.52, 20.844], [-8.335, -8.558, 20.837], [-4.812, -1.852, 20.836], [-1.935, -0.894, 20.844], [-11.526, -12.399, 20.838], [-5.137, -4.727, 20.836], [-2.257, -3.77, 20.836], [-7.69, -2.808, 20.837], [-5.457, -7.602, 20.836], [-2.582, -6.642, 20.842], [-8.018, -5.683, 20.839], [-3.736, -0.562, 21.995], [-5.014, -12.069, 21.999], [-10.448, -11.109, 21.996], [-7.573, -10.148, 21.994], [-4.058, -3.438, 21.995], [-1.18, -2.481, 21.997], [-6.612, -1.52, 21.994], [-4.381, -6.313, 21.996], [-9.815, -5.354, 21.997], [-6.936, -4.395, 21.994], [-4.698, -9.19, 21.997], [-10.132, -8.23, 21.998], [-7.256, -7.27, 21.993], [-6.815, -11.737, 23.15], [-3.937, -10.78, 23.153], [-9.371, -9.82, 23.151], [-6.497, -8.858, 23.15], [-2.981, -2.15, 23.152], [-8.412, -1.191, 23.152], [-5.535, -0.231, 23.148], [-3.302, -5.025, 23.156], [-8.736, -4.066, 23.151], [-5.858, -3.107, 23.152], [-3.621, -7.9, 23.152], [-9.054, -6.941, 23.152], [-6.179, -5.983, 23.148], [-8.539, -11.37, 25.433], [-5.667, -10.392, 25.422], [-11.095, -9.442, 25.43], [-8.221, -8.478, 25.428], [-4.714, -1.778, 25.434], [-1.817, -0.812, 25.435], [-11.413, -12.339, 25.433], [-5.047, -4.637, 25.44], [-2.14, -3.696, 25.439], [-7.586, -2.736, 25.443], [-5.344, -7.502, 25.44], [-2.453, -6.564, 25.436], [-7.894, -5.605, 25.447]]}}], "notes_on_the_results": {"notes": ["the search could add or remove atoms at the chemical potentials given, as if from a reservoir, and the interface energy includes what that gained; had the two crystals been their only source, with pure elements left over or the alloy's proportions shifted, the same cells would give 0.69 J/m², or less if those elements reacted in turn", "along (001) this ordered alloy is a stack of pure planes, and the search tried only three of each face's four endings, so which parent compound's layer meets the contact, and a surplus of up to a plane, may come from that limit or from only a slight preference"]}, "run_times": ["structure search with the learned potential PET-MAD, 4 runs (228 to 249 atoms): 1,262 to 1,823 s each on 16 vCPUs (AMD EPYC, Intel Xeon).", "r²SCAN relaxation in our DFT code, 2 runs (237 to 249 atoms): 295 to 530 s each on 60 vCPUs (Intel Xeon).", "r²SCAN single point in our DFT code (237 atoms): 511 s on 60 vCPUs (Intel Xeon).", "r²SCAN single point in our DFT code (249 atoms): 275 s on 60 vCPUs (Intel Xeon)."]}